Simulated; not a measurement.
{"material": "A free film of polar orthorhombic (Pca2₁) ZrO2 with (110) faces, 8 layers of cations thick, at its crystal's own lattice, with 1 × (O replaced by 2 F) on each face of the cell", "series": ["A free film of polar orthorhombic (Pca2₁) ZrO2 with (110) faces, 8 layers of cations thick, at its crystal's own lattice, with both faces ended alike. What changes is the ending.", "A free film of a compound in the phase polar orthorhombic (Pca2₁) with (110) faces, 8 layers of cations thick, at its crystal's own lattice, with 1 × (O replaced by 2 F) on each face of the cell. What changes is the compound.", "A free film of ZrO2 with faces that come from the fluorite cube's {110}, 8 layers of cations thick, at its crystal's own lattice, with 1 × (O replaced by 2 F) on each face of the cell. What changes is the phase and its face.", "A free film of polar orthorhombic (Pca2₁) ZrO2 with (110) faces, 8 layers of cations thick, at its crystal's own lattice, with n × (O replaced by 2 F) on each face of the cell. What changes is the number n."], "method": "Plane-wave PAW DFT in VASP 6.6.1, with static nuclei and a 600 eV cutoff, on a neutral periodic film of Zr16O30F4 with 14 Å of vacuum and a dipole correction. It was cut from the crystal's r²SCAN+rVV10 structure (indexed on a cell of 5.273, 5.062 and 5.085 Å at 90.0°, 90.0° and 90.0°), with a face of 5.085 × 7.310 Å at 90.0°. Energies are on a 2×1 k-mesh that is shifted off Γ. Levels are on a 2×2 one with Γ, which can miss a band's edge, and so are HSE06's energies, as differences from r²SCAN+rVV10's. One-shot HSE06 is HSE06's energy and levels on r²SCAN+rVV10's orbitals, without self-consistency. There is no vibrational energy, substrate or electrode. The learned potential PET-MAD, with an electrostatic term of ours, relaxed 429 arrangements of a face on 1 cut of the crystal, with the inside held, and then 30 whole films. With its steps, r²SCAN+rVV10 relaxed 1 structure. No larger cell was searched, and no other phase unless the film fell into it. Every atom was free, with no symmetry. The other functionals' values are single points on that structure and on its crystal's. By our own marks, a film keeps its phase if at most a twentieth of its middle layers' bonds break, as few are new, and as vectors they lie within 0.35 Å of the crystal's on average. A bond that moves by over 1.2 Å counts as broken.", "known_errors": ["We have no measured energy for this sort of ending.", "The crystals' ionisation energies in HSE06, one-shot or self-consistent, against 9 from photoemission on oxides and GaN: 7% off on average (our mark is 10%), and 3 are too large in size; the changes between them are 71% off (mark 50%), and 24 of 27 go the right way. This missed our marks.", "A search with twice the effort, from another seed, found a lower form, by over 0.02 J/m², in 3 of 34 films with an ending or moved ions that keep their phase. The largest gain was 0.09 J/m², or 8% of their mean surface energy.", "The records give the forms so found, but a film with no such start may have missed as much.", "In PBEsol, Quantum ESPRESSO's energies for each area differ from VASP's by 1.1% on average, in 82 of our bare films.", "On average over the 319 of our bare ZrO2 films that had both, one-shot HSE06 differs from self-consistent HSE06 by 0.2% in the energy for each area, +0.05 eV (+0.6%) in the ionisation energy and +0.12 eV (+2.4%) in the gap."], "thickness_at_the_crystal's_density_nm": 1.46, "r²SCAN+rVV10_phase": "Of the 78 bonds that its middle has as cut, it has broken 0, and it has made 0 new. As vectors they lie 0.08 Å from the crystal's. The coordination there is 6.7. So it keeps its phase.", "energies": {"about": "The film's energy over that of its crystal and the gases, for the area of its two faces, so it's their mean. The cell takes up 4 HF and gives off 2 H2O, as free molecules at 0 K.", "surface_energy_J_per_m2": {"r²SCAN+rVV10": 0.512, "r²SCAN": 0.294, "PBEsol": 0.294, "LDA": 0.42, "one-shot HSE06": 0.225, "spread_as_percent_of_the_main_value": 56}, "the_compound's_usual_phase": "monoclinic (P2₁/c)", "the_film's_energy_over_that_phase's_crystal_and_the_gases_meV_per_cation": {"r²SCAN+rVV10": 183.1, "r²SCAN": 135.2, "PBEsol": 137.6, "LDA": 161.8, "one-shot HSE06": 127.5}, "its_own_crystal's_part_of_that_meV_per_cation": {"r²SCAN+rVV10": 34.8, "r²SCAN": 50.0, "PBEsol": 52.3, "LDA": 40.1, "one-shot HSE06": 62.4}, "coverage": "2.69 × (O replaced by 2 F) per nm²", "energy_of_the_change_from_the_bare_film_eV": {"for": "each (O replaced by 2 F)", "r²SCAN+rVV10": -3.186, "r²SCAN": -3.155, "PBEsol": -2.859, "LDA": -3.023, "one-shot HSE06": -3.032, "methods_agree_on_the_sign": "yes"}}, "r²SCAN+rVV10_stress": {"about": "The film's stress beyond its crystal's, as the mean of its two faces. It's positive where a face would shrink, and x is along the cell's first axis.", "surface_stress_N_per_m": {"xx": -1.23, "yy": 1.27, "xy": -0.01}}, "r²SCAN+rVV10_polarisation": {"cations'_mean_shift_against_the_anions_along_x_y_and_the_normal_A": {"in_the_crystal": [-0.289, 0.0, 0.0], "in_the_film's_middle": [-0.266, 0.0, 0.0]}, "about_that_shift": "The film's is the crystal's, plus the mean change in each middle cation's offset from the centre of the 8 anions that are its nearest in the unstrained crystal.", "that_shift_in_the_middle_along_the_crystal's_as_percent_of_it": 92}, "levels_eV": {"the_top's_vacuum_over_the_bottom's": {"r²SCAN+rVV10": 0.0, "r²SCAN": 0.0, "PBEsol": 0.0, "LDA": 0.0}, "about_the_edges": "Against the vacuum beside each face. The film's own edges are its last filled and first empty levels, wherever in the film they lie. The crystal's edges are those of the bulk, placed by the mean potential at the middle layers' cations, so they leave out surface states and confinement.", "the_film's_own_edges": {"r²SCAN+rVV10": {"top": {"ionisation_energy": 8.13, "electron_affinity": 3.77}, "bottom": {"ionisation_energy": 8.14, "electron_affinity": 3.78}, "gap": 4.35}, "one-shot HSE06": {"top": {"ionisation_energy": 8.88, "electron_affinity": 3.3}, "bottom": {"ionisation_energy": 8.89, "electron_affinity": 3.31}, "gap": 5.58}}, "the_crystal's_edges": {"r²SCAN+rVV10": {"top": {"ionisation_energy": 8.22, "electron_affinity": 3.83}, "bottom": {"ionisation_energy": 8.22, "electron_affinity": 3.84}, "gap": 4.38}, "one-shot HSE06": {"top": {"ionisation_energy": 8.96, "electron_affinity": 3.35}, "bottom": {"ionisation_energy": 8.97, "electron_affinity": 3.36}, "gap": 5.61}}, "change_in_the_crystal's_ionisation_energy_from_the_bare_film_as_the_faces'_mean": {"r²SCAN+rVV10": 2.11, "one-shot HSE06": 2.11, "methods_agree_on_the_sign": "yes"}}, "r²SCAN+rVV10_structure": {"about": "Coordinations are Hoppe's effective ones, with their weighted bond lengths. An anion's charge is Bader's, with its hydrogens'. A face's anions are those down to 1.2 Å under its outer layer of cations.", "space_group_within_0.05_A": "P2_1", "its_cut_leaves_two_like_faces": true, "the_crystal": {"coordination": 6.8, "bond_A": 2.148, "bader_charge_e": 2.68, "anions": ["4 O on 3 cations at 2.12 Å, -1.33 e", "4 O on 4 cations at 2.19 Å, -1.35 e"]}, "layers_of_cations_from_the_top": {"coordination": [5.8, 6.4, 6.7, 6.7, 6.7, 6.7, 6.4, 5.8], "bond_A": [2.087, 2.137, 2.143, 2.145, 2.145, 2.143, 2.137, 2.087], "bader_charge_e": [2.68, 2.68, 2.68, 2.68, 2.68, 2.68, 2.68, 2.68]}, "spacings_between_them_A": [1.497, 2.111, 1.583, 2.067, 1.583, 2.112, 1.496], "their_changes_from_the_crystal's_percent": [-6.5, 2.9, -1.1, 0.8, -1.1, 2.9, -6.6], "each_face's_anions_and_any_foreign_ones_inside": {"top": ["1 F on 1 cation at 1.92 Å, -0.70 e", "1 F on 2 cations at 2.20 Å, -0.78 e", "4 O on 3 cations at 2.11 Å, -1.30 e"], "bottom": ["1 F on 1 cation at 1.92 Å, -0.70 e", "1 F on 2 cations at 2.20 Å, -0.78 e", "4 O on 3 cations at 2.11 Å, -1.30 e"]}, "cell_A": [[5.085, 0.0, 0.0], [0.0, 7.31, 0.0], [0.0, 0.0, 30.4]], "fractional_positions": {"F": "0.7773 0.8108 0.7702; 0.0868 0.1358 0.7177; 0.5869 0.1075 0.2823; 0.2773 0.4327 0.2298", "O": "0.5076 0.5073 0.7151; 0.9893 0.5053 0.7074; 0.5868 0.0152 0.6955; 0.0899 0.8078 0.6745; 0.4991 0.3012 0.6453; 0.5775 0.7026 0.6445; 0.9983 0.2662 0.6443; 0.4996 0.0080 0.5972; 0.0948 0.6008 0.5969; 0.0008 0.9813 0.5915; 0.6038 0.4861 0.5682; 0.1072 0.2795 0.5519; 0.4982 0.7807 0.5283; 0.6076 0.1586 0.5243; 0.9980 0.7585 0.5230; 0.4982 0.4849 0.4771; 0.1077 0.0849 0.4758; 0.9983 0.4628 0.4717; 0.6075 0.9639 0.4480; 0.1038 0.7574 0.4317; 0.5009 0.2621 0.4084; 0.5949 0.6427 0.4031; 0.9996 0.2355 0.4028; 0.4985 0.9772 0.3557; 0.0776 0.5406 0.3555; 0.9993 0.9422 0.3547; 0.5904 0.4355 0.3255; 0.0866 0.2281 0.3044; 0.4894 0.7380 0.2926; 0.0078 0.7361 0.2850", "Zr": "0.7484 0.7408 0.7097; 0.7439 0.2840 0.6998; 0.2503 0.5313 0.6579; 0.2618 0.0375 0.6531; 0.7509 0.2385 0.5873; 0.7470 0.7544 0.5848; 0.2472 0.0090 0.5358; 0.2463 0.5273 0.5322; 0.7464 0.7160 0.4678; 0.7471 0.2344 0.4642; 0.2473 0.4892 0.4152; 0.2509 0.0050 0.4127; 0.7619 0.2057 0.3469; 0.7504 0.7121 0.3421; 0.2442 0.9595 0.3002; 0.2485 0.5023 0.2904"}}, "run_times": ["a crystal's r²SCAN+rVV10 relaxation in VASP, with steps from PET-MAD, 2 runs (12 atoms): 274 to 1,361 s each on 16 vCPUs (AMD EPYC).", "a search of the faces with the learned potential PET-MAD, 5 runs (48 to 50 atoms): 100 to 241 s each on 16 vCPUs (AMD EPYC, Intel Xeon).", "a film's r²SCAN+rVV10 relaxation in VASP, with steps from PET-MAD, 2 runs (48 to 50 atoms): 347 to 515 s each on 16 vCPUs (AMD EPYC).", "relaxations with the learned potential PET-MAD, 4 runs (48 to 50 atoms): 34 to 105 s each on 8 vCPUs (AMD EPYC, Intel Xeon).", "a film's single points in VASP, in r²SCAN+rVV10, r²SCAN, PBEsol and the LDA, with Bader's charges by critic2, 2 runs (48 to 50 atoms): 670 to 791 s each on 16 vCPUs (AMD EPYC).", "a film's one-shot HSE06 single point in VASP, after one in r²SCAN+rVV10, 2 runs (48 to 50 atoms): 756 to 900 s each on 16 vCPUs (AMD EPYC, Intel Xeon).", "a crystal's single points in VASP, in r²SCAN+rVV10, r²SCAN, PBEsol and the LDA, with Bader's charges by critic2 (12 atoms): 159 s on 8 vCPUs (AMD EPYC).", "a crystal's one-shot HSE06 single point in VASP, after one in r²SCAN+rVV10, 3 runs (12 atoms): 171 to 278 s each on 8 vCPUs (AMD EPYC).", "a crystal's single points in VASP, in r²SCAN+rVV10, r²SCAN, PBEsol and the LDA, with Bader's charges by critic2, 2 runs (12 atoms): 179 to 240 s each on 16 vCPUs (AMD EPYC).", "a film's HSE06 single point in VASP, after one in r²SCAN+rVV10 (48 atoms): 3,651 s on 32 vCPUs (AMD EPYC).", "a crystal's HSE06 single point in VASP, after one in r²SCAN+rVV10 (12 atoms): 888 s on 32 vCPUs (AMD EPYC).", "a molecule's r²SCAN+rVV10 relaxation in VASP, and its single points in the other functionals, 2 runs (2 to 3 atoms): 457 to 496 s each on 16 vCPUs (AMD EPYC)."]}